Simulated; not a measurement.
{"material": "amorphous SiO₂/largely crystalline HfO₂ with an oxide layer of 50% Be and 50% Ce", "family": "dipole layers between amorphous silica and largely crystalline hafnia", "design": {"dopant": "Be", "codopant": "Ce", "share": 50}, "added_cations_1e14_per_cm2": {"Be": 3.63, "Ce": 3.63}, "method": "Learned potentials made this structure. NEP89 quenched the two films, and PET-MAD relaxed them, and then, with every mass set to 25 u, melted the middle of the stack at 5000 K, held it at 3200 K for 4.5 ps, cooled it to 1400 K in 9 ps and then to 100 K, and relaxed it. r²SCAN at 500 eV (PAW, Γ point, dipole correction) then relaxed it for up to 12 steps, towards 0.12 eV/Å. Atoms tagged 0 stayed where the potentials put them, and those tagged 2 moved as one body. The undoped stacks' and crystalline oxides' values were calculated beforehand in the DFT code, with the same PAW files. A threshold shift is the vacuum step of a blank, which is the same stack with a layer of HfO₂, less this stack's.", "check_against_measurements": "This method missed its check: for six elements, differences between mean shifts were 0.32 V off, where 0.25 was allowed and predicting no change gives 0.44. That supports a large change's direction, and not its size. The other quantities are unchecked. No measured shift was compared for Be. No measured shift was compared for Ce.", "limits": "There is no silicon channel, gate metal or fixed charge, and the layer was put at the interface by hand. The potentials have no explicit long-range electrostatics. PET-MAD's energies favour large dipoles more than r²SCAN's do, so it probably exaggerates differences between layers. The slab's free faces can set its gap. The melt's height is fixed by an assumed volume for each oxide, which the added thickness mostly repeats.", "note": "This is one small glass. Its step scatters from glass to glass by 0.6 to 1.2 V, depending on the layer, so only the mean of many is a prediction. A state's shares are as the DFT code divides it among the atoms, and another division would give other shares.", "zero_of_the_shifts": "The blank only adds HfO₂ to HfO₂, which should shift nothing, yet its vacuum step lies 0.26 ± 0.05 V from that of the stack with no layer, for an unknown cause. So the zero of these shifts is unsure by about that much, and those from the blank were mostly more negative than the measured ones.", "threshold_shift_of_all_cells_V": {"mean": -0.338, "standard_error": 0.061, "cells": 125, "mean_from_the_stack_with_no_layer": -0.088}, "r2SCAN": {"vacuum_step_hafnia_less_silica_eV": -0.187, "slab_gap_eV": 0.996, "highest_filled_state_shares": {"O": 0.95, "Si": 0.0, "Hf": 0.05, "Be": 0.0, "Ce": 0.0}, "lowest_empty_state_shares": {"O": 0.04, "Si": 0.0, "Hf": 0.0, "Be": 0.0, "Ce": 0.96}, "threshold_shift_V": -1.431, "largest_force_left_eV_per_angstrom": 0.053, "dopants": {"Be": {"effective_coordination_number": 3.37, "oxygen_bond_angstrom": 1.584, "share_of_its_oxygens_on_Si": 0.5, "share_of_its_oxygens_on_Hf": 0.25}, "Ce": {"effective_coordination_number": 5.01, "oxygen_bond_angstrom": 2.221, "share_of_its_oxygens_on_Si": 0.4, "share_of_its_oxygens_on_Hf": 0.5}}, "Si_O_Si_bridges": 43, "oxygens_on_one_Si": 10, "O_O_bonds": 0}, "structure_from_the_learned_potentials": {"cell_angstrom": [10.5, 10.5, 29.0], "elements": "O O O O O O Si Si O Si Si O Si Si O O O Si O O O O O Si O Si O O O O O O Si O O Si Si Si O Si O O O O Si O O O Si O O Si Si Si O Si O O O Si O Si O O O Si O O O Si O O O Hf O Hf O O Hf O O O O O Hf Hf O O O O O O Hf O Hf O O O O Hf O O O O O O Hf Hf Hf Hf O O Hf O O O Hf Hf O O O Hf O O O Hf Hf Hf O Hf O O O Hf Hf O O Hf O O O O O Hf O Be O Ce Ce Be O O Be O O Be O O O O O O Ce Ce", "tags": "01001011010111000000111110000110010111011001010100001110001000111111111121122112221212221211211211112221111212112222212221212222212112111211211111111111111111111111", "positions_angstrom": [[6.141, 8.973, 7.583], [0.188, 5.779, 11.912], [9.391, 1.949, 9.342], [10.166, 5.298, 6.537], [0.904, 7.654, 10.078], [6.963, 2.756, 8.695], [8.333, 3.192, 9.465], [7.186, 10.327, 12.174], [1.742, 6.793, 5.765], [4.679, 8.862, 10.737], [8.683, 5.002, 7.143], [8.531, 0.301, 11.386], [6.469, 3.694, 11.696], [2.509, 8.242, 12.978], [5.403, 3.307, 6.737], [3.148, 7.397, 7.941], [1.824, 9.548, 8.266], [3.17, 6.574, 6.537], [3.683, 3.306, 8.715], [4.172, 9.455, 9.332], [3.758, 1.334, 13.115], [2.556, 9.255, 14.22], [3.012, 6.71, 13.233], [3.73, 3.41, 10.365], [5.178, 7.339, 10.447], [0.199, 6.823, 6.287], [8.494, 9.266, 6.859], [4.538, 7.1, 5.808], [6.724, 8.22, 5.287], [5.182, 2.954, 11.022], [10.355, 2.052, 15.621], [7.877, 6.436, 6.921], [0.592, 8.653, 8.853], [3.701, 5.04, 10.621], [10.077, 9.801, 9.336], [9.01, 0.405, 9.828], [0.121, 7.345, 11.465], [5.14, 1.012, 13.884], [7.638, 0.006, 9.097], [10.277, 5.237, 13.414], [10.345, 9.085, 16.244], [3.407, 5.007, 6.788], [8.854, 4.558, 8.716], [7.531, 9.261, 13.347], [5.357, 8.448, 6.226], [8.999, 6.194, 13.886], [4.016, 9.436, 6.568], [1.289, 1.809, 13.54], [8.147, 7.855, 6.077], [7.968, 3.675, 6.457], [6.979, 1.038, 6.75], [7.304, 10.127, 7.57], [2.593, 2.436, 12.83], [5.058, 5.783, 10.158], [6.576, 3.895, 13.291], [4.506, 4.257, 7.704], [0.11, 7.644, 7.689], [5.345, 5.358, 8.617], [5.174, 10.005, 14.53], [3.329, 9.028, 8.016], [9.567, 7.525, 5.309], [6.842, 2.643, 7.085], [7.892, 3.307, 11.021], [6.392, 1.087, 12.807], [2.584, 2.62, 11.173], [6.605, 3.253, 14.85], [6.287, 5.266, 11.14], [5.007, 5.444, 18.036], [6.074, 9.52, 11.252], [2.649, 5.381, 14.135], [9.043, 7.716, 11.349], [2.891, 3.953, 13.358], [10.379, 3.598, 23.711], [3.673, 9.234, 18.045], [8.68, 8.185, 18.113], [10.377, 10.289, 22.185], [5.128, 9.17, 21.898], [3.375, 2.615, 19.906], [5.252, 6.711, 19.649], [5.127, 6.448, 21.699], [5.128, 3.919, 21.889], [6.876, 3.599, 23.708], [1.008, 0.49, 17.84], [8.627, 9.174, 21.893], [5.131, 1.478, 19.51], [6.877, 5.037, 22.179], [10.38, 6.405, 23.651], [10.375, 1.155, 23.662], [6.855, 5.232, 20.023], [1.626, 9.169, 21.894], [10.138, 5.222, 19.887], [3.493, 5.336, 20.12], [1.627, 7.696, 23.282], [3.317, 0.097, 19.742], [3.399, 4.093, 18.512], [8.628, 3.924, 21.896], [7.887, 2.397, 15.188], [3.57, 7.871, 19.734], [6.962, 2.591, 19.568], [6.98, 9.367, 18.493], [5.135, 1.198, 21.701], [8.627, 6.451, 21.696], [3.374, 8.845, 23.713], [6.884, 0.1, 20.1], [6.96, 7.898, 19.989], [7.075, 8.254, 15.85], [6.809, 4.108, 18.116], [1.627, 2.45, 23.287], [8.584, 6.677, 19.577], [5.127, 7.698, 23.285], [5.05, 2.937, 18.022], [8.586, 0.196, 18.114], [10.38, 5.035, 22.179], [3.378, 6.402, 23.654], [1.632, 6.446, 21.696], [10.376, 8.846, 23.709], [3.377, 10.283, 22.184], [10.384, 9.35, 18.399], [6.877, 6.405, 23.653], [6.878, 8.847, 23.711], [8.628, 1.203, 21.701], [1.624, 1.484, 19.508], [1.629, 3.917, 21.892], [5.892, 7.342, 13.832], [3.379, 3.596, 23.71], [3.378, 5.035, 22.18], [8.627, 7.701, 23.281], [5.129, 2.451, 23.283], [3.38, 1.154, 23.654], [8.684, 1.543, 19.576], [1.624, 1.196, 21.704], [5.345, 0.072, 18.056], [10.407, 7.776, 19.808], [6.878, 10.289, 22.186], [0.114, 4.188, 18.212], [10.408, 0.07, 20.09], [10.393, 2.615, 19.675], [8.628, 2.451, 23.288], [8.747, 3.141, 17.667], [10.099, 5.61, 16.83], [6.882, 1.156, 23.662], [1.81, 5.482, 18.236], [3.12, 10.474, 16.37], [1.768, 6.927, 19.594], [0.931, 8.233, 12.56], [8.971, 2.449, 16.211], [5.425, 8.033, 18.057], [1.158, 0.202, 15.633], [9.023, 7.13, 16.103], [0.071, 2.578, 14.164], [3.483, 8.844, 11.798], [1.045, 5.522, 14.417], [6.442, 8.902, 14.511], [1.74, 8.457, 18.184], [7.744, 5.916, 17.811], [3.76, 9.468, 15.246], [1.76, 2.986, 17.97], [6.468, 4.456, 15.936], [9.92, 3.706, 13.427], [3.928, 8.178, 16.15], [3.586, 5.377, 15.437], [5.33, 2.235, 14.908], [5.287, 6.609, 16.052], [7.375, 7.042, 12.489]]}, "structure_after_r2SCAN": {"cell_angstrom": [10.5, 10.5, 29.0], "elements": "O O O O O O Si Si O Si Si O Si Si O O O Si O O O O O Si O Si O O O O O O Si O O Si Si Si O Si O O O O Si O O O Si O O Si Si Si O Si O O O Si O Si O O O Si O O O Si O O O Hf O Hf O O Hf O O O O O Hf Hf O O O O O O Hf O Hf O O O O Hf O O O O O O Hf Hf Hf Hf O O Hf O O O Hf Hf O O O Hf O O O Hf Hf Hf O Hf O O O Hf Hf O O Hf O O O O O Hf O Be O Ce Ce Be O O Be O O Be O O O O O O Ce Ce", "tags": "01001011010111000000111110000110010111011001010100001110001000111111111121122112221212221211211211112221111212112222212221212222212112111211211111111111111111111111", "positions_angstrom": [[6.141, 8.973, 7.583], [0.263, 5.821, 11.879], [9.391, 1.949, 9.342], [10.166, 5.298, 6.537], [0.977, 7.674, 10.066], [6.963, 2.756, 8.695], [8.338, 3.191, 9.461], [7.222, 10.409, 12.158], [1.742, 6.793, 5.765], [4.732, 8.903, 10.73], [8.683, 5.002, 7.143], [8.569, 0.356, 11.371], [6.518, 3.769, 11.696], [2.602, 8.306, 12.993], [5.403, 3.307, 6.737], [3.148, 7.397, 7.941], [1.824, 9.548, 8.266], [3.17, 6.574, 6.537], [3.683, 3.306, 8.715], [4.172, 9.455, 9.332], [3.837, 1.43, 13.142], [2.651, 9.352, 14.199], [3.15, 6.794, 13.268], [3.767, 3.462, 10.363], [5.233, 7.387, 10.423], [0.199, 6.823, 6.287], [8.494, 9.266, 6.859], [4.538, 7.1, 5.808], [6.724, 8.22, 5.287], [5.229, 3.034, 11.016], [10.462, 2.2, 15.624], [7.877, 6.436, 6.921], [0.592, 8.653, 8.853], [3.738, 5.095, 10.612], [10.077, 9.801, 9.336], [9.02, 0.412, 9.816], [0.21, 7.387, 11.463], [5.232, 1.122, 13.891], [7.638, 0.006, 9.097], [10.365, 5.322, 13.4], [10.507, 9.23, 16.189], [3.407, 5.007, 6.788], [8.854, 4.558, 8.716], [7.624, 9.358, 13.318], [5.357, 8.448, 6.226], [9.102, 6.316, 13.839], [4.016, 9.436, 6.568], [1.369, 1.94, 13.537], [8.147, 7.855, 6.077], [7.968, 3.675, 6.457], [6.979, 1.038, 6.75], [7.304, 10.127, 7.57], [2.685, 2.539, 12.839], [5.103, 5.827, 10.156], [6.652, 3.989, 13.281], [4.506, 4.257, 7.704], [0.11, 7.644, 7.689], [5.345, 5.358, 8.617], [5.292, 10.103, 14.502], [3.329, 9.028, 8.016], [9.567, 7.525, 5.309], [6.842, 2.643, 7.085], [7.925, 3.349, 11.014], [6.458, 1.189, 12.78], [2.633, 2.678, 11.184], [6.705, 3.371, 14.85], [6.345, 5.336, 11.128], [5.193, 5.611, 17.984], [6.115, 9.588, 11.24], [2.762, 5.459, 14.157], [9.138, 7.793, 11.331], [3.024, 4.05, 13.346], [10.57, 3.768, 23.64], [3.847, 9.409, 18.005], [8.868, 8.35, 18.052], [10.568, 10.458, 22.115], [5.319, 9.34, 21.828], [3.558, 2.791, 19.832], [5.427, 6.892, 19.592], [5.318, 6.618, 21.628], [5.319, 4.088, 21.818], [7.067, 3.769, 23.638], [1.211, 0.645, 17.78], [8.818, 9.343, 21.822], [5.32, 1.652, 19.454], [7.068, 5.207, 22.109], [10.571, 6.574, 23.58], [10.566, 1.325, 23.592], [7.045, 5.412, 19.95], [1.818, 9.338, 21.823], [10.316, 5.397, 19.806], [3.674, 5.51, 20.038], [1.818, 7.866, 23.212], [3.497, 0.269, 19.676], [3.578, 4.255, 18.43], [8.819, 4.093, 21.826], [7.975, 2.501, 15.197], [3.748, 8.05, 19.676], [7.143, 2.767, 19.539], [7.157, 9.536, 18.412], [5.326, 1.367, 21.631], [8.818, 6.621, 21.626], [3.566, 9.014, 23.642], [7.082, 0.27, 20.017], [7.14, 8.078, 19.909], [7.199, 8.39, 15.808], [6.995, 4.275, 18.094], [1.818, 2.619, 23.217], [8.765, 6.852, 19.522], [5.318, 7.867, 23.215], [5.248, 3.105, 17.967], [8.771, 0.371, 18.032], [10.571, 5.205, 22.109], [3.569, 6.572, 23.584], [1.823, 6.615, 21.626], [10.567, 9.016, 23.639], [3.568, 10.452, 22.114], [10.565, 9.507, 18.36], [7.068, 6.575, 23.583], [7.069, 9.016, 23.641], [8.82, 1.373, 21.631], [1.808, 1.663, 19.454], [1.82, 4.086, 21.822], [6.013, 7.436, 13.792], [3.57, 3.766, 23.639], [3.57, 5.204, 22.109], [8.818, 7.871, 23.211], [5.32, 2.621, 23.213], [3.571, 1.324, 23.583], [8.862, 1.707, 19.515], [1.815, 1.366, 21.634], [5.519, 0.244, 18.0], [10.586, 7.95, 19.757], [7.069, 10.458, 22.116], [0.296, 4.346, 18.148], [10.589, 0.248, 20.015], [10.576, 2.787, 19.603], [8.819, 2.62, 23.218], [8.892, 3.304, 17.632], [10.247, 5.712, 16.722], [7.073, 1.326, 23.591], [1.973, 5.645, 18.179], [3.303, 10.63, 16.302], [1.948, 7.089, 19.537], [1.027, 8.261, 12.557], [9.079, 2.581, 16.209], [5.588, 8.204, 17.984], [1.308, 0.372, 15.614], [9.184, 7.291, 16.067], [0.153, 2.694, 14.168], [3.55, 8.899, 11.796], [1.15, 5.608, 14.367], [6.565, 9.019, 14.5], [1.914, 8.619, 18.13], [7.934, 6.088, 17.741], [3.865, 9.578, 15.209], [1.941, 3.145, 17.892], [6.599, 4.611, 15.892], [9.966, 3.805, 13.437], [4.029, 8.289, 16.107], [3.662, 5.435, 15.482], [5.428, 2.351, 14.908], [5.391, 6.736, 16.037], [7.476, 7.138, 12.472]]}, "run_times": ["melt and quench of 2 cells with the learned potential PET-MAD, 64 runs (164 atoms): 2,115 to 5,025 s each on 4 vCPUs (AMD EPYC, Intel Xeon).", "r²SCAN relaxation, 128 runs (164 atoms): 393 to 2,494 s each on 16 vCPUs (AMD EPYC, Intel Xeon).", "HSE06 single point, 4 runs (164 atoms): 397 to 763 s each on 16 vCPUs (AMD EPYC)."]}